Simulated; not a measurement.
{"formula": "CsGeB3O7", "space_group": "Pna2_1", "property": "an insulator's band gap by Slater's half-occupation idea, a semilocal stand-in for GW", "method": {"name": "the DFT-1/2 method, starting from the crystal as relaxed in r²SCAN", "program": "VASP 6.6.1; Quantum ESPRESSO 7.5 for the free atoms' tabulated potentials", "run_in": "PBEsol-1/2", "in_general": "Ferreira, Marques and Teles's method (2008) adds to PBEsol the change in an atom's potential on losing half an electron, cut off to give the widest gap. It is self-consistent, without spin–orbit coupling. Against Tran and Blaha's measured gaps (2017), ours average 0.3 eV too wide for 32 semiconductors (at worst 1.0), and too narrow for five wide-gap oxides (0.5), seven wide-gap halides (1.0), and copper(I) oxide and halides (0.9). Quantum ESPRESSO's atomic code gives that change in the potential, and VASP the levels. Our own scripts trim the change, add it to the PAW data, choose the shells and radii, and find the band edges.", "caveats": ["Its base functional and its rule for d shells were kept here partly because the alternatives overshot measured gaps further, and this crystal may have been among those compared."]}, "structure": {"cell": {"a": 9.58, "b": 9.855, "c": 7.018}, "sites": [["Cs", "4a", 0.0035, 0.1723, 0], ["Ge", "4a", 0.2275, 0.3891, 0.4876], ["B", "4a", 0.0411, 0.718, 0.9531], ["B", "4a", 0.1517, 0.5644, 0.1919], ["B", "4a", 0.1733, 0.509, 0.8612], ["O", "4a", 0.0744, 0.6741, 0.1477], ["O", "4a", 0.0932, 0.6159, 0.8129], ["O", "4a", 0.1043, 0.8507, 0.9147], ["O", "4a", 0.1095, 0.2625, 0.4307], ["O", "4a", 0.1856, 0.5459, 0.3802], ["O", "4a", 0.1997, 0.4767, 0.0523], ["O", "4a", 0.2356, 0.4222, 0.7346]], "relaxed_in": "r²SCAN", "starting_structure": "a measured one from the Crystallography Open Database"}, "values": {"band_gap_in_PBEsol-1/2_in_eV": 6.91, "excess_of_the_least_direct_gap_over_the_band_gap_in_PBEsol-1/2_in_eV": 0}, "notes_on_the_results": {"notes": ["Band gap in PBEsol-1/2, by VASP, on the structure that r²SCAN gave: 6.91 eV, direct, at Γ.", "In plain PBEsol, the valence top's projection on the atoms' orbitals is 98% O p. Half an electron was taken from O 2p.", "The radius was scanned on a coarser k-mesh, where plain PBEsol gives a gap of 4.80 eV. With O 2p's potential cut off at 1.24, 1.45 and 1.70 Å, the gap is 6.77, 6.90 and 6.49 eV, so 1.39 Å was taken, at the peak of a curve through those.", "With the correction, the projection is 97% O p at the valence top, and 43% Ge s, 25% O p and 21% O s at the conduction bottom.", "Band gap in r²SCAN itself, by our DFT code in the ground state: 5.52 eV, direct, at Γ."]}, "run_times": {"this_calculation": ["VASP, PBEsol-1/2 ground state and band-edge search, with the coarser runs that choose the correction (48 atoms, 16 k-points): 37 min on 16 vCPUs (AMD EPYC)."]}}